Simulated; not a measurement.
{"material": "amorphous Si₆₅Al₁₈Ti₁₁Zr₆ oxide", "nominal_atomic_percent": {"Al": 6.19, "O": 65.64, "Si": 22.34, "Ti": 3.78, "Zr": 2.06}, "how_its_cells_were_made": "The learned potential PET-MAD-S 1.6 cooled 6 melts of about 98 atoms (starting temperature 3800 to 4400 K) at 83 to 97 K/ps, with its pressure corrected to DFT's, to 45% of their starting temperature, and then to 300 K in a few ps. VASP, in r²SCAN+rVV10 without spin, then relaxed each glass's atoms and volume at 0 K. Springs kept the hot anions from pairing. So fast a quench leaves more disorder than a real glass has, and the composition may really crystallise or unmix.", "cell": "Number 6 of 6. One cell's values scatter about the glass's.", "atoms_in_the_cell": {"Al": 6, "O": 65, "Si": 22, "Ti": 4, "Zr": 2}, "structure": {"method": "A learned potential's quench, last relaxed in r²SCAN+rVV10 by our DFT code.", "cubic_cell_side_angstrom": 10.877, "positions_angstrom": {"Al": [[6.61, 2.78, 1.95], [0.83, 10.64, 5.9], [8.17, 0.41, 0.3], [0.05, 9.64, 0.32], [3.37, 4.61, 6.96], [4.53, 3.74, 10.62]], "O": [[6.21, 8.76, 3.48], [6.17, 7.59, 1.2], [10.16, 3.15, 0.65], [2.39, 9.96, 5.57], [2.91, 0.56, 2.97], [9.15, 3.34, 8.27], [7.83, 3.9, 1.67], [6.04, 6.93, 5.5], [9.53, 5.7, 0.91], [7.83, 5.43, 4.24], [6.99, 0.9, 4.53], [2.22, 7.04, 9.37], [5.71, 5.01, 0.05], [3.29, 7.56, 4.79], [10.08, 4.3, 3.01], [4.17, 2.29, 9.65], [9.39, 1.67, 3.68], [0.59, 7.83, 7.49], [10.42, 6.21, 9.39], [3.89, 8.26, 2.41], [3.06, 0.26, 0.36], [2.52, 5.82, 3.05], [9.45, 3.75, 5.7], [5.05, 6.04, 3.27], [8.87, 7.98, 8.19], [7.8, 8.9, 5.45], [7.57, 1.16, 7.86], [5.02, 1.1, 7.4], [3.0, 4.57, 10.5], [8.66, 10.04, 3.25], [6.29, 7.24, 9.59], [5.82, 0.32, 9.75], [9.92, 5.86, 6.87], [0.77, 9.99, 9.67], [1.13, 1.59, 1.49], [8.07, 1.9, 10.31], [5.02, 9.35, 5.68], [2.67, 0.55, 8.45], [5.4, 10.22, 1.39], [6.53, 9.62, 7.89], [1.21, 1.31, 4.91], [2.1, 5.73, 7.16], [3.95, 6.89, 0.23], [0.82, 4.8, 4.84], [5.18, 2.47, 0.99], [4.82, 5.13, 7.81], [3.6, 4.67, 5.18], [1.22, 6.24, 0.62], [7.6, 5.2, 7.29], [6.07, 3.72, 6.05], [2.14, 3.12, 3.6], [0.59, 1.72, 9.72], [7.5, 1.12, 1.92], [3.23, 8.19, 7.29], [6.56, 3.36, 8.74], [9.71, 7.65, 4.1], [10.17, 8.12, 0.33], [9.94, 0.37, 0.56], [10.3, 9.92, 5.26], [3.07, 2.94, 7.32], [4.01, 1.69, 4.95], [1.15, 9.82, 1.66], [0.34, 0.45, 7.39], [5.95, 3.19, 3.56], [7.91, 9.74, 10.42]], "Si": [[3.47, 8.82, 5.82], [5.55, 6.62, 0.03], [1.07, 0.42, 8.8], [9.35, 4.24, 1.51], [2.05, 0.24, 1.63], [3.68, 1.76, 8.19], [2.64, 1.61, 4.14], [5.42, 8.74, 2.06], [7.9, 2.43, 8.83], [2.61, 6.12, 10.63], [2.08, 7.19, 7.8], [6.22, 0.29, 8.17], [10.17, 7.07, 8.04], [9.15, 9.13, 4.54], [2.33, 4.69, 4.19], [6.2, 4.41, 7.57], [0.0, 1.76, 0.33], [6.28, 8.51, 5.07], [10.6, 6.61, 0.1], [8.14, 0.67, 3.39], [9.04, 4.47, 7.12], [3.67, 6.96, 3.35]], "Ti": [[4.77, 0.72, 0.28], [7.42, 8.6, 9.13], [6.06, 5.37, 4.59], [5.74, 2.17, 5.0]], "Zr": [[9.75, 5.78, 4.52], [10.75, 2.85, 4.38]]}}, "density": {"method": "The volume that VASP's r²SCAN+rVV10 gave after the learned potential's quench.", "known_error": "It was 4% from the measured density (root mean square) in 45 oxide glasses and dense films.", "g_per_cm3": 2.83}, "thermal_conductivity": {"method": "Calculated by the harmonic theory of Allen and Feldman, in r²SCAN+rVV10 without spin, by our plane-wave PAW DFT code. That relaxed the cell's atoms again at its volume, to 0.003 eV/Å, and found its force constants by perturbation theory, at 500 eV and Γ. They were interpolated to 4×4×4 wavevectors, with the long-ranged forces of the Born charges. A mode's diffusivity sums its couplings to the others by the heat flux, and we gave that sum's delta function a Gaussian's standard deviation of 1.5 meV, which is four spacings of the lower half of the modes. The modes have Bose–Einstein statistics, and the structure is frozen at every temperature. Anharmonicity, the long free paths of sound waves, any electrons' heat and a film's interfaces are left out.", "known_error": "It usually reads low, and it failed its check on films. For about 55 bulk oxide glasses at room temperature, it gave a median 0.8 of the measured value, and 0.65 to 1.1 for eight in ten. About a quarter of those were measured as diffusivities, which we multiplied by our own heat capacities. For 19 oxide and nitride films the median was 0.8 too, but that range was 0.5 to 1.6, and it predicted the changes between one laboratory's films no better than assuming none. In–Zn and In–Ga–Zn oxides read 0.45 to 0.75, and no oxide of Hf or Zr could be checked. Other temperatures are nearly unchecked, and the cold values can be much lower still, as Si₃N₄'s was at 100 K.", "at_300_k_w_per_m_k": 0.884, "along_x_y_and_z_at_300_k_w_per_m_k": [0.974, 0.902, 0.776], "by_temperature_w_per_m_k": {"100 K": 0.439, "150 K": 0.612, "200 K": 0.731, "250 K": 0.818, "300 K": 0.884, "400 K": 0.974, "500 K": 1.03, "600 K": 1.07}}, "dielectric_response": {"method": "Perturbation theory in r²SCAN+rVV10 by our DFT code, on a shifted 2×2×2 mesh, with the ions' part from the harmonic modes at Γ. One soft mode can dominate that part in a cell.", "known_error": "These weren't themselves checked against measurements. In 356 oxide cells both constants were a median 2% above those of a method in VASP, whose static constant erred by about 25% against measured oxides. That one was 1.6 to 1.8 times too high for five of nine films with much La or Zr, and only 0.4 to 0.6 of the four highest measured constants, those of Nb₂O₅, SrTa₂O₆, LaLuO₃ and a bismuth borate.", "electronic_dielectric_constant": 2.73, "static_dielectric_constant": 6.46, "mean_born_charges_e": {"Al": 2.83, "O": -1.78, "Si": 3.35, "Ti": 3.96, "Zr": 4.62}}, "run_times": ["r²SCAN+rVV10 relaxation, perturbation theory with a field and Allen–Feldman sums in our DFT code (99 atoms): 410 s on 16 vCPUs (AMD EPYC)."]}